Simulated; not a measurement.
{"formula": "TmMn4Al8", "space_group": "I4/mmm", "property": "magnetic ordering temperature, exchange couplings and magnons", "method": {"name": "r²SCAN linear response, with a classical Monte Carlo", "program": "Our DFT code and UppASD 6.0.2"}, "notes": ["The spins are turned slightly, with all the electrons free to relax, and the energy is mapped on E = −Σ J e·e over pairs of unit vectors, so a positive J favours parallel spins.", "The Curie–Weiss temperature is much rougher than an ordering temperature, and can have the wrong sign where couplings compete.", "A coupling's neighbours are the number of such pairs that an atom of its first site has, on average.", "The remaining notes are on the crystal's structure and ground state.", "Tm is calculated as trivalent, with its 4f electrons held in the core, so their moment and levels are left out. Its PAW file is pslibrary's, regenerated with an added f projector that was set by agreement with VASP.", "A non-collinear magnetic order, of which none was calculated, may be lower.", "r²SCAN can give a metal moments that are too large, or that the real one lacks, and can choose the wrong order."], "caution": "Some of these results are doubtful; see the notes after them.", "values": {"neel_temperature_without_4f_moments_K": 749, "mean_field_temperature_without_4f_moments_K": 999, "curie_weiss_temperature_without_4f_moments_K": -905, "model_keeps_the_order": true, "magnon_bandwidth_meV": 327, "fastest_magnon_speed_km_per_s": 120, "slowest_magnon_speed_km_per_s": 55, "mean_spins_with_what_they_induce_μB": {"Mn": 2.48}, "chief_couplings": [{"pair": "Mn–Mn", "distance_Å": 2.54, "neighbours": 2, "spins": "opposed", "J_meV": -31.9}, {"pair": "Mn–Mn", "distance_Å": 4.43, "neighbours": 4, "spins": "opposed", "J_meV": -22.3}, {"pair": "Mn–Mn", "distance_Å": 5.07, "neighbours": 2, "spins": "parallel", "J_meV": -46.9}, {"pair": "Mn–Mn", "distance_Å": 5.1, "neighbours": 4, "spins": "parallel", "J_meV": 21.7}, {"pair": "Mn–Mn", "distance_Å": 5.1, "neighbours": 4, "spins": "parallel", "J_meV": -4.5}, {"pair": "Mn–Mn", "distance_Å": 6.26, "neighbours": 2, "spins": "parallel", "J_meV": 12.8}, {"pair": "Mn–Mn", "distance_Å": 6.26, "neighbours": 2, "spins": "parallel", "J_meV": 0.8}, {"pair": "Mn–Mn", "distance_Å": 6.73, "neighbours": 8, "spins": "opposed", "J_meV": -5.0}, {"pair": "Mn–Mn", "distance_Å": 8.06, "neighbours": 4, "spins": "parallel", "J_meV": 5.7}, {"pair": "Mn–Mn", "distance_Å": 8.06, "neighbours": 4, "spins": "parallel", "J_meV": 1.3}]}, "structure": {"cell": {"a": 8.854, "c": 5.073}, "sites": [["Tm", "2a", 0, 0, 0], ["Mn", "8f", 0.25, 0.25, 0.25], ["Al", "8i", 0.3411, 0, 0], ["Al", "8j", 0.2798, 0.5, 0]], "relaxed_in": "r²SCAN", "starting_structure": "a calculated one from the Materials Project"}, "ground_state": {"method": "r²SCAN", "program": "our DFT code", "energy_above_hull_meV_per_atom": 0, "magnetic_order_without_4f_moments": "antiferromagnetic"}, "notes_on_the_results": {"notes": ["With all its spins parallel, the crystal lies 28 meV per spin above this order in r²SCAN, which is far less than in the model. So its spins don't follow the model, and none of these values can be relied on.", "In this calculation it is a metal. The 4f spins of Tm are left out, since those electrons are held in the core. So these results are for the other spins alone. In the real crystal the 4f spins couple to those, which can change the order, its temperature and its magnons, most where the other spins' own couplings are weak.", "All of one atom's couplings add up to: Mn +258 meV. In such a sum each counts as positive where it favours this order. The model fades them out between 12 and 24 Å, and each sum is of the faded ones, though the chief couplings are given whole. In the model, parallel spins lie 246 meV per spin above this order, with the structure held.", "In the model this order is stable against every small turn, so no spiral, canting or other order lies lower.", "Couplings that oppose this order cancel 40% of those that favour it. The Monte Carlo's figure is sensitive to errors in that share.", "The magnons are from linear spin-wave theory without anisotropy. The higher magnons would be broadened by the electrons' spin flips.", "The response is on a k-mesh of 250 points, with a smearing of 0.1 eV.", "A metal's distant couplings converge slowly. In our test on 142 metals of up to 16 atoms, by the force theorem, a k-mesh 1.5 times as fine, with the couplings faded out by 36 Å, changed the mean-field temperature by a median 1%. It changed those stiffnesses and magnon speeds that we would give as values by a median 3%, and one in ten by over 14%, and it reversed the order's stability against small turns in 9 of the metals.", "The remaining notes are on the crystal's structure and ground state.", "Against the structure on which the magnetic orders were first compared, the lowest one's relaxation strains the crystal by up to 2.4% and shifts atoms by up to 0.04 Å."]}, "run_times": {"this_property": ["Our DFT code, r²SCAN single point (26 atoms, 54 k-points, spin-polarised, light settings): 19 s on 4 vCPUs (AMD EPYC).", "Our DFT code, r²SCAN single point with exchange couplings (26 atoms, 250 k-points, spin-polarised): 14 min on 16 vCPUs (Intel Xeon).", "UppASD, classical Heisenberg Monte Carlo temperature scan with the model's ground state and spin waves (8 spins and 4,776 couplings per cell, supercells of some thousands of spins): 4.1 min on 4 vCPUs (AMD EPYC).", "Together these used 4.0 vCPU-hours."]}}